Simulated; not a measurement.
{"formula": "BaAgAuSnSe4", "space_group": "C2", "property": "lattice thermal conductivity", "of": {"temperature_K": 300}, "method": {"name": "the phonons' Boltzmann equation with three-phonon, four-phonon and isotope scattering, and wave-like tunnelling between branches, on forces from r²SCAN+rVV10", "program": "The DFT code, phono3py 4.13 and FourPhonon 1.3, with our own scripts for the force constants", "known_error": "In our test of r²SCAN near 300 K on 7 crystals with such strongly damped phonons, it was typically a factor of 1.4 from the measured value, and mostly too low."}, "notes": ["Ag and Au are ordered here on sites with like surroundings, over which a real sample may mix them at random. The conductivity is the ordered model's. Scattering by disorder is left out, so the disordered alloy's may be several times lower, above all where it mixes unlike masses.", "The conductivity is a mean over directions, for the perfect lattice as it is at 0 K, whether or not that survives to this temperature.", "The force constants were fitted to the forces in 178 randomly displaced supercells, with Born charges found by perturbation theory with r²SCAN.", "The strongest bonds set the cubic forces' share, which says little of a loosely held atom.", "The carriers' medians are weighted by the heat that each mode carries, and that of the free path needn't be the product of the other two. These medians follow whichever modes still carry the heat, so more scattering can raise them.", "The carriers' speed along a direction is only its part that way, and the figures that name no direction are of the mean.", "Branches are counted from the lowest at each wavevector.", "The phonons' mesh has 1,386 wavevectors, and a listed mode's share of the heat is that of all its equivalent wavevectors together. The modes nearest Γ also stand for the longer waves that the mesh misses, so their shares, and those of the lowest frequencies, depend on the mesh. The four-phonon rates are sampled at random, so the lifetime and share of a mode that is scattered mostly that way can be far off.", "Tunnelling between branches is in the conductivity, and is left out of the shares of the heat and of the medians.", "An element's sites are numbered in the order in which the structure lists them.", "Wavevectors q are in the reciprocal axes of the conventional cell.", "The values leave out spin–orbit coupling.", "The remaining notes are on the crystal's structure and ground state.", "r²SCAN+rVV10 puts Cu's and Ag's filled d levels too high, so such a compound's gap is typically 0.6 to 1.1 eV too narrow, and can close."], "caution": "Some of these results are doubtful; see the notes after them.", "structure": {"cell": {"a": 10.157, "b": 8.412, "c": 7.007, "beta": 130.7}, "sites": [["Ag", "2a", 0, 0, 0], ["Ba", "2b", 0, 0.3293, 0.5], ["Au", "2a", 0, 0.6582, 0], ["Sn", "2b", 0, 0.8307, 0.5], ["Se", "4c", 0.189, 0.6562, 0.896], ["Se", "4c", 0.1906, 0.0087, 0.4785]], "relaxed_in": "r²SCAN+rVV10", "starting_structure": "a calculated one from the Open Quantum Materials Database"}, "values": {"conductivity_W_per_m_K": 0.66, "conductivity_by_axis_W_per_m_K": {"a": 0.7, "b": 0.59, "c": 0.93}, "principal_conductivities_W_per_m_K": [0.44, 0.59, 0.94], "isotopically_pure_conductivity_W_per_m_K": 0.66, "conductivity_in_100_nm_grains_W_per_m_K": 0.52, "conductivity_by_axis_within_one_100_nm_grain_W_per_m_K": {"a": 0.57, "b": 0.43, "c": 0.74}, "frequency_below_which_heat_is_carried_in_100_nm_grains_cm-1": {"50%": 26, "90%": 68}, "percent_of_heat_by_the_lowest_three_branches_in_100_nm_grains": 69, "lattice_thermal_diffusivity_mm2_per_s": 0.47, "isochoric_heat_capacity_MJ_per_m3_K": 1.41, "heat_carriers": {"median_free_path_nm": 17, "median_speed_km_per_s": 1.3, "median_lifetime_ps": 12, "percent_of_heat_capacity_that_carries_half_the_heat": 0.67}, "heat_carriers_along_the_best_direction": {"median_speed_km_per_s": 1.1, "median_lifetime_ps": 12, "percent_of_heat_capacity_that_carries_half_the_heat": 0.4}, "heat_carriers_along_the_worst_direction": {"median_speed_km_per_s": 0.85, "median_lifetime_ps": 10, "percent_of_heat_capacity_that_carries_half_the_heat": 0.53}, "frequency_below_which_heat_is_carried_cm-1": {"50%": 20, "90%": 62}, "percent_of_heat_by_frequency_cm-1": {"0 to 10": 16, "10 to 20": 28, "20 to 30": 25, "30 to 40": 8, "40 to 50": 6, "50 to 60": 6, "60 to 70": 4, "70 to 80": 2, "over 80": 5}, "percent_of_heat_by_branch": {"1": 23, "2": 33, "3": 20, "4": 2, "5": 3, "6": 3, "7 to 24": 15}, "modes_that_carry_the_most_heat": [{"branch": 2, "at": "q = (0, 1/9, 0)", "equivalent_wavevectors": 2, "frequency_cm-1": 6, "speed_km_per_s": 1.5, "lifetime_ps": 210, "percent_of_heat": 3.3}, {"branch": 3, "at": "q = (0, 1/9, 0)", "equivalent_wavevectors": 2, "frequency_cm-1": 11, "speed_km_per_s": 2.5, "lifetime_ps": 62, "percent_of_heat": 2.8}, {"branch": 2, "at": "q = (1/7, 0, −1/11)", "equivalent_wavevectors": 2, "frequency_cm-1": 8, "speed_km_per_s": 1.5, "lifetime_ps": 120, "percent_of_heat": 2.4}, {"branch": 2, "at": "q = (1/7, 1/9, −1/11)", "equivalent_wavevectors": 4, "frequency_cm-1": 11, "speed_km_per_s": 1.6, "lifetime_ps": 63, "percent_of_heat": 2.2}, {"branch": 1, "at": "q = (0, 0, 1/11)", "equivalent_wavevectors": 2, "frequency_cm-1": 8, "speed_km_per_s": 1.5, "lifetime_ps": 92, "percent_of_heat": 2.1}, {"branch": 3, "at": "q = (0, 1/9, 1/11)", "equivalent_wavevectors": 4, "frequency_cm-1": 20, "speed_km_per_s": 2.8, "lifetime_ps": 16, "percent_of_heat": 1.9}, {"branch": 3, "at": "q = (1/7, 0, −1/11)", "equivalent_wavevectors": 2, "frequency_cm-1": 17, "speed_km_per_s": 3.4, "lifetime_ps": 20, "percent_of_heat": 1.9}, {"branch": 3, "at": "q = (1/7, 1/9, −1/11)", "equivalent_wavevectors": 4, "frequency_cm-1": 20, "speed_km_per_s": 3.0, "lifetime_ps": 14, "percent_of_heat": 1.9}], "heat_capacity_weighted_anharmonic_linewidth_percent_of_frequency": 4.7, "that_linewidth_without_four_phonon_scattering_percent": 2.7, "cubic_forces_at_classical_thermal_displacements_percent_of_harmonic": 23, "four_phonon_percent_of_heat_carrying_phonons_scattering": 20, "tunnelling_percent_of_conductivity": 15}, "ground_state": {"method": "r²SCAN+rVV10", "program": "dft", "energy_above_hull_meV_per_atom": 13, "magnetic_order": "none"}, "notes_on_the_results": {"notes": ["The direction of the lowest principal value lies 5° from the normal to b and c.", "The conductivity would be 26% higher without four-phonon scattering, and unchanged in the relaxation-time approximation.", "Our own correction for the longest sound waves, which phono3py's mesh samples poorly, gives 12% of the conductivity.", "The grains' walls are taken to scatter every phonon. The conductivity in grains includes 0.10 W/(m K) of tunnelling, which was calculated again with the walls' scattering added to the modes' widths. The values by axis within one grain include tunnelling.", "Tunnelling isn't calculated again for the mean values without four-phonon scattering and with one isotope of each element, but is held at 0.10 W/(m K).", "By the fitted force constants, the lowest optical mode at Γ is 33 cm⁻¹, with 38% of its kinetic energy on Ba, 31% on Se (21% on Se2) and 19% on Au; and the lowest mode of the waves that double the cell, at q = (1, 0, 1/2), is 21 cm⁻¹, with 42% of its kinetic energy on Se (27% on Se1 and 15% on Se2), 35% on Au and 13% on Ag. Under 40 cm⁻¹ the fit can be off by tens of cm⁻¹, and can hide a weak instability. A mode can be low because its atoms are heavy, so these shares needn't show which atom is held most loosely.", "At 300 K its phonons are strongly damped. Heat then also shifts their frequencies, which is left out, and can change the value by a third or more.", "A separate calculation of its harmonic spectrum, by frozen waves, found no imaginary mode at its own wavevectors."]}, "run_times": {"this_property": ["Drawing of randomly displaced supercells: 1 s on 4 vCPUs (AMD EPYC).", "r²SCAN+rVV10 single point, 182 runs: from 11 s (24 atoms, 32 k-points) to 78 s (40 atoms, 60 k-points) on 16 vCPUs (AMD EPYC), summing to 88 min.", "r²SCAN DFPT permittivity and Born charges with their ground state (8 atoms, 180 k-points, further k-points of its own for the field's response): 2.0 min on 16 vCPUs (AMD EPYC).", "phono3py and FourPhonon, phonon Boltzmann transport with three-phonon scattering and randomly sampled four-phonon processes, after a fit of force constants to given forces (8 atoms, 1,386 three-phonon q-points): 6.4 min on 16 vCPUs (AMD EPYC).", "Together these used 26 vCPU-hours."]}}